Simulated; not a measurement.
{"formula": "Co2NiGe", "space_group": "P4/mmm", "property": "plasma frequency and Fermi velocity", "method": {"name": "r²SCAN", "program": "The DFT code and BoltzTraP2 26.3.1", "known_error": "In our tests on 28 metals, its plasma frequencies missed the measured ones by 13% in the median and were mostly too high, most of all in the magnets Fe and FeSn, at 1.7 and 2.6 times the measured."}, "notes": ["BoltzTraP2 interpolated the bands from 525 irreducible k-points. The sums over the Fermi surface are at 300 K, without spin–orbit coupling. The plasma frequency is Drude's, unscreened. All electrons are taken to have one mean free path λ, which isn't calculated. Correlations that make electrons heavier are left out.", "These are the figures of the magnetic order that is given, and can change much with that order.", "The remaining notes are on the crystal's structure and ground state.", "r²SCAN puts the magnetic metals Cr, Fe and Co too low in energy beside many of their compounds, so one that has been made can seem unstable, most of all where that element is among its competing phases.", "r²SCAN can give a metal moments that are too large, or that the real one lacks, and can choose the wrong order."], "structure": {"cell": {"a": 3.483, "c": 3.757}, "sites": [["Co", "2e", 0, 0.5, 0.5], ["Ni", "1a", 0, 0, 0], ["Ge", "1c", 0.5, 0.5, 0]], "relaxed_in": "r²SCAN", "starting_structure": "a calculated one from the Alexandria database"}, "values": {"plasma_frequency_eV": 2.76, "rms_fermi_velocity_1e5_m_per_s": 3.21, "resistivity_times_mean_free_path_1e-16_ohm_m2": 22.1, "lowest_plasma_frequency_eV": 2.58, "highest_plasma_frequency_eV": 3.1, "resistivity_times_mean_free_path_along_best_axis_1e-16_ohm_m2": 19.2, "resistivity_times_mean_free_path_along_worst_axis_1e-16_ohm_m2": 23.9}, "ground_state": {"method": "r²SCAN", "program": "dft", "energy_above_hull_meV_per_atom": 57, "magnetic_order": "antiferromagnetic"}, "notes_on_the_results": {"notes": ["The plasma frequency is 2.58 eV in the ab plane and 3.10 along c, with a root mean square of 2.76. On their own k-mesh, these sums have 0.32 states per eV and atom at the Fermi level.", "The resistivity times λ is 23.9 × 10⁻¹⁶ Ω m² in the ab plane and 19.2 along c, with a harmonic mean of 22.1."]}, "run_times": {"this_property": ["r²SCAN single point with band energies, 5 runs (8 atoms, 968 k-points, spin-polarised): from 6 s (bands at 90 k-points) to 28 s (bands at 320 k-points) on 16 vCPUs, summing to 96 s.", "BoltzTraP2, band interpolation and Boltzmann transport, 3 runs (8 atoms, 12 bands): from 3 s (90 irreducible k-points) to 5 s (525 irreducible k-points) on 4 vCPUs (AMD EPYC), summing to 12 s.", "Together these used 26 vCPU-minutes."]}}